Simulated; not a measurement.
{"formula": "ScPd5Al2", "space_group": "I4/mmm", "property": "electric field gradients and quadrupole couplings", "method": {"name": "r²SCAN", "program": "our DFT code", "known_error": "In our tests on 74 crystals, 83 quadrupole couplings of various elements lay typically 10% from the measured ones, and within 25% four times in five, though small ones can be far off."}, "notes": ["The gradients are for atoms at rest. Vzz is the tensor's principal value of largest size. A coupling is the size of eQVzz/h, for the isotope's tabulated quadrupole moment Q (Stone, IAEA, INDC(NDS)-0833, 2021). A site's number counts its element's sites in the structure's order."], "caution": "Some of these results are doubtful; see the notes after them.", "values": {"sites": {"Sc": {"Vzz_1e21_V_per_m2": -0.68, "asymmetry": 0.0, "isotope": "45Sc", "quadrupole_coupling_size_MHz": 3.63, "highest_NQR_line_MHz": 0.777}, "Pd1": {"Vzz_1e21_V_per_m2": -11.8, "asymmetry": 0.0, "isotope": "105Pd", "quadrupole_coupling_size_MHz": 188, "highest_NQR_line_MHz": 56.4}, "Pd2": {"Vzz_1e21_V_per_m2": -4.73, "asymmetry": 0.42, "isotope": "105Pd", "quadrupole_coupling_size_MHz": 75.5, "highest_NQR_line_MHz": 21.9}, "Al": {"Vzz_1e21_V_per_m2": -0.76, "asymmetry": 0.0, "Vzz_axis": "along c", "isotope": "27Al", "quadrupole_coupling_size_MHz": 2.7, "highest_NQR_line_MHz": 0.81}}}, "structure": {"cell": {"a": 4.045, "c": 14.6}, "sites": [["Sc", "2a", 0, 0, 0], ["Pd", "2b", 0, 0, 0.5], ["Pd", "8g", 0, 0.5, 0.14], ["Al", "4e", 0, 0, 0.2532]], "relaxed_in": "r²SCAN", "starting_structure": "a calculated one, made by putting other elements into a structure from the Materials Project or the Crystallography Open Database and relaxing it with the learned potential PET-OMat"}, "ground_state": {"method": "r²SCAN", "program": "our DFT code", "energy_above_hull_meV_per_atom": 0, "magnetic_order": "none"}, "notes_on_the_results": {"notes": ["By Löwdin's projections, Al's p orbital along the axis of Vzz holds 0.88 electrons, and the two across it 0.72 each on average. These counts move charge from anions to cations, so they compare only between sites with like neighbours, and to about 0.03 electron. In our tests an imbalance of under 0.2 electron followed the gradient poorly.", "The gradient at Pd1 and Pd2 is what is left of large parts that cancel. In our repeats of gradients over 0.3 × 10²¹ V/m² that passed our other checks, our DFT code's and VASP's sizes differed by over a quarter at 3 of 36 sites of Pd and 12 of 55 of Pt.", "At Sc, Pd1 and Pd2, a coarser mesh of k-points may change the gradient by up to a quarter, or by 0.04 × 10²¹ V/m² where it is small."]}, "run_times": {"this_property": ["Our DFT code, r²SCAN single point with electric field gradients (8 atoms, 3,200 k-points): 12 s on 16 vCPUs (AMD EPYC).", "Our DFT code, r²SCAN single point with electric field gradients (8 atoms, 1,728 k-points): 22 s on 4 vCPUs (AMD EPYC).", "Our DFT code, r²SCAN single point (8 atoms, 800 k-points): 19 s on 4 vCPUs (AMD EPYC).", "Together these used 5.9 vCPU-minutes."]}}